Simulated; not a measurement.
{"formula": "BaBiBS4", "space_group": "C2/m", "property": "point defect", "of": {"defect": "F on S's site", "site": ["S", "8j", 0.1395, 0.2477, 0.5708]}, "method": {"name": "r²SCAN supercell at one k-point, searched from several starting structures in PBEsol, corrected for its size, and set against HSE06's band edges", "program": "VASP 6.6.1, with our DFT code for the band edges and the permittivity, and pydefect 0.10.1 for the correction", "known_error": "Twenty donors' levels were 0.15 eV from measured ones on average, but the seven deeper than 0.1 eV were 0.4 off and the worst 1.4; formation energies were 0.5 eV off for Schottky and Frenkel pairs, nearly all in halides, and a like calculation of neutral oxygen vacancies was 0.8 eV off."}, "notes": ["Only the nearest neighbours are listed, so longer bonds may be left out. In such a compound of Bi, HSE06's gap may be too wide as well as too narrow, and the levels' depths err with it. The edges' error also passes into the formation energies of charged states, and of those with a shallow or localised carrier.", "The remaining notes are on the crystal's structure and ground state.", "Without spin–orbit coupling, the gap in r²SCAN of a compound of Pb, Bi or Po can be far wider than the real one, as it is in PbTe and Bi₂Te₃.", "With spin–orbit coupling a gap in r²SCAN is usually too narrow, so it needn't be nearer the real one than the gap without."], "caution": "Some of these results are doubtful; see the notes after them.", "values": {"host_band_gap_eV": 2.79, "stable_charges": [1, 0, -1], "transition_levels": [{"charges": "+1/0", "above_valence_band_eV": null, "below_conduction_band_eV": null}, {"charges": "0/-1", "above_valence_band_eV": null, "below_conduction_band_eV": null}], "formation_energy_with_fermi_level_at_valence_band_top_eV": {"+1": -1.29, "0": null, "-1": 3.54}, "formation_energy_with_fermi_level_in_mid_gap_eV": 0.1, "growth_for_these_energies": {"favours_the_defect": "most", "chemical_potentials_from_elements_at_0_K_eV": {"F": -4.18, "S": -0.76}, "in_equilibrium_with": ["elemental Bi", "solid BaBi₂S₄ from the Materials Project", "solid Ba(BF₄)₂ from the Materials Project", "solid Ba₇B₄S₁₃ from the Materials Project"]}, "unpaired_electrons": {"+1": 0, "0": 1, "-1": 0}}, "structure": {"cell": {"a": 15.173, "b": 6.269, "c": 7.676, "beta": 101.29}, "sites": [["Ba", "4i", 0.1805, 0, 0.1905], ["Bi", "4i", 0.4515, 0, 0.2419], ["B", "4i", 0.1041, 0, 0.656], ["S", "4i", 0.0348, 0, 0.82], ["S", "4i", 0.3397, 0, 0.9546], ["S", "8j", 0.1395, 0.2477, 0.5708]], "relaxed_in": "r²SCAN", "starting_structure": "a measured one from the Crystallography Open Database"}, "ground_state": {"method": "r²SCAN", "program": "our DFT code", "energy_above_hull_meV_per_atom": 0, "magnetic_order": "none"}, "notes_on_the_results": {"notes": ["Charges from +1 to −1 were calculated, in a supercell of 56 atoms whose images lie 9.9 Å apart. There, at one mean-value k-point, away from Γ, VASP relaxed 13 defect structures with PBEsol, and then, with r²SCAN, the best at each charge that the defect held. A relaxation stops, often at its first step in the second functional, once it is predicted to gain under 4 meV more in the first or 8 meV in the second, and that gain is counted. One that runs out of steps may have up to 50 meV left. The size correction (after Kumagai and Oba) uses a static permittivity taken as 8 to over 200 by axis. In our DFT code's perturbation theory with r²SCAN a polar vibration is too near zero in frequency to fix the permittivity, and that vibration is taken as real and very soft. Of three sites it is on the one that is lowest at a charge of +1, by 0.18 and 0.52 eV in PBEsol. Its other charges were started only there, and on another site its levels may differ.", "Aligned by the mean electrostatic potential, HSE06's valence-band top lies 0.34 eV below r²SCAN's, and its conduction-band bottom 0.11 eV above r²SCAN's, whose gap is 2.34 eV with the supercell's settings. These values leave out spin–orbit coupling, which narrows the ground state's gap by 0.31 eV. Unless it is said below, a deep level stays put while those edges move, so its depth changes by that edge's shift.", "The charges' crossing (+1/−1) lies 2.42 eV above the valence-band top.", "At a charge of +1, it has 1 B at 1.39 Å, where S had 1 B at 1.81 Å and 1 Bi at 2.69 Å (of which 1 Bi is now 3.69 Å away), and lies 0.7 Å off the site. At a charge of −1, it has 1 B at 1.38 Å, where S had 1 B at 1.81 Å and 1 Bi at 2.69 Å (of which 1 Bi is now 3.36 Å away), and lies 0.7 Å off the site. At a charge of 0 the defect has the localised electron. 50% of its orbital is on one Bi, with 19% on another Bi and 9% on one S, up to 5.9 Å away. The first Bi's 4 bonds to S, of 2.51 to 2.97 Å, lengthen by between 0.02 and 0.28 Å. The Bi moves 0.25 Å relative to those neighbours.", "The following capture's numbers are only for information, and aren't settled, since the energy of one of its two charges isn't. At a charge of 0 the defect can capture a hole from the valence-band top, which frees 2.09 eV. The atoms then move, by 7.4 amu^½ Å in mass-weighted distance, and give 0.62 eV to phonons, so the emission peaks at 1.47 eV. Of that relaxation, 0.30 eV is the correction for the cell's size, mostly for the ions' polarisation beyond it. The motion and its forces are only those within the cell. By the forces that set off that motion, the phonons' mean energy is 24 meV, and so the Huang–Rhys factor is 26. That makes the band 0.29 eV wide at half its height in the cold, and 0.44 eV at 300 K. The two states' parabolas cross 0.87 eV up, which is the classical barrier to capture without light. Any error in HSE06's gap passes into these energies.", "At a charge of −1 at least one starting structure didn't settle, or rearranged the whole cell, and is left out.", "An electron traps itself beside it by 0.69 eV, and in the perfect crystal by 0.56 eV, so the defect hardly binds it, and the energy and levels at a charge of 0 aren't counted.", "These numbers aren't settled, and are only for information. With the Fermi level at the valence-band top, the formation energy came out at 0.80 eV at a charge of 0. A localised carrier's energy is from an orbital of the distorted cell without it, and moves with its band edge from r²SCAN to HSE06. Counted from the valence-band top, the runs put the level (+1/0) at 2.09 eV and the level (0/−1) at 2.74 eV.", "F₂ is taken as no richer than at 1000 K and 1 bar, and all else is at 0 K. With the Fermi level less than 1.29 eV above the valence-band top its energy is below zero, so it would form until it had pushed the Fermi level back."]}, "run_times": {"this_property": ["Our DFT code, r²SCAN single point (14 atoms, 30 k-points): 9 s on 4 vCPUs (AMD EPYC).", "Our DFT code, HSE06 single point with band energies (14 atoms, 30 k-points, bands at 5 k-points): 3.0 min on 16 vCPUs (AMD EPYC).", "Our DFT code, r²SCAN single point with band energies (14 atoms, 64 k-points, bands at 4 k-points): 15 s on 4 vCPUs (AMD EPYC).", "Our DFT code, r²SCAN DFPT Γ-point phonons, permittivity and Born charges with their ground state (14 atoms, 48 k-points, further k-points of its own for the field's response): 59 s on 16 vCPUs (AMD EPYC).", "Our DFT code, r²SCAN DFPT Γ-point phonons with their ground state (14 atoms, 192 k-points): 82 s on 16 vCPUs (AMD EPYC).", "pydefect, finite-size charge corrections, 22 runs: 3 to 7 s each on 4 vCPUs (AMD EPYC), summing to 1.9 min.", "Its runs, timed or not, include those on the perfect crystal, and any on an element, but not those behind its hull of competing phases."]}}